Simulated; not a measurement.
{"formula": "YMn7O12", "space_group": "Im-3", "property": "magnetic moments under pressure", "method": {"name": "r²SCAN+U (U = 1.7 eV on Mn), from cells of slightly less and more volume with the shape and atoms relaxed, at 0 K", "program": "dft", "known_error": "In our tests of r²SCAN on three strongly magnetic metals, the net moment's fall with pressure was within 12% of the measured one in two of them, but three times too small in YFe₂, and in 29 crystals whose d ln m/d ln V was 1 or more, another meta-GGA found no magnetic order in half, and typically differed by a factor of two in the rest."}, "notes": ["The remaining notes are on the crystal's structure and ground state.", "r²SCAN+U can choose the wrong magnetic order, or give one to a crystal that really has none."], "caution": "Some of these results are doubtful; see the notes after them.", "values": {"log_moment_slope_with_log_volume": 0.3, "hydrostatic_bulk_modulus_GPa": 201}, "structure": {"cell": {"a": 7.433}, "sites": [["Y", "2a", 0, 0, 0], ["Mn", "6b", 0, 0.5, 0.5], ["Mn", "8c", 0.25, 0.25, 0.25], ["O", "24g", 0, 0.1734, 0.3047]], "relaxed_in": "r²SCAN+U (U = 1.7 eV on Mn)", "starting_structure": "a calculated one from the Open Quantum Materials Database"}, "ground_state": {"method": "r²SCAN+U", "program": "dft", "energy_above_hull_meV_per_atom": 48, "magnetic_order": "ferromagnetic", "kind_of_order_is_decided_in_this_method": false}, "notes_on_the_results": {"notes": ["With 2% less and more volume (steps of 0.02 in ln V), and the shape and atoms relaxed, in the same magnetic order, the pressure changes by +4.22 and −3.84 GPa, which is a bulk modulus of 201 GPa.", "The integral of the spin density's size, which is 1.48 μB per atom, changes by −0.58% when squeezed and by +0.62% when stretched, so d ln m/d ln V is 0.30. The net moment doesn't change.", "Its elastic constants didn't settle whether the structure is mechanically stable, and these results are for it with its symmetry kept.", "The remaining notes are on the crystal's structure and ground state.", "The Mn ions lie on a symmetry axis and, by a rough count from the net moment, may have their d level partly filled, and no run started from a Jahn–Teller distortion that alternates from ion to ion. So r²SCAN+U could have missed a gap that needs such a distortion, or an order of the orbitals or charges.", "The crystal comes out as a metal with its U, which suits insulators: a U favours moments, and an order of charges or orbitals that would open a gap can be missed."]}, "run_times": {"this_property": ["r²SCAN+U relaxation in a fixed cell, 3 runs (20 atoms, 8×8×8 k-mesh, spin-polarised): from 22 s (4 steps) to 27 s (3 steps) on 16 vCPUs (AMD EPYC), summing to 73 s."]}}